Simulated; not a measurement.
{"formula": "Na2BCl5", "space_group": "Cm", "property": "spin–orbit splittings at the band edges", "method": {"name": "r²SCAN with spin–orbit coupling", "program": "dft", "known_error": "In our tests on 11 semiconductors with no atom heavier than tellurium, r²SCAN's split-off energies were typically 5% under the measured ones (in Carrier and Wei, arXiv:cond-mat/0403409), while its gaps are usually too narrow, and its spin splittings have had only one test against measurement (Sakano et al., arXiv:1205.3005)."}, "notes": ["The bands, and so the gap, were made self-consistent with spin–orbit coupling, with no atom moved.", "Coordinates of k are in the reciprocal axes of the conventional cell.", "The remaining notes are on the crystal's structure and ground state.", "The gap of a halide in r²SCAN+rVV10 is typically 25 to 35% too narrow, by our tests."], "caution": "The crystal's structure or ground state is in some doubt; see the notes after the results.", "structure": {"cell": {"a": 7.438, "b": 7.431, "c": 7.531, "beta": 89.68}, "sites": [["Na", "4b", 0, 0.2459, 0], ["B", "2a", 0.0039, 0, 0.4865], ["Cl", "2a", 0.1622, 0, 0.6563], ["Cl", "2a", 0.2538, 0, 0.0946], ["Cl", "2a", 0.7447, 0, 0.9082], ["Cl", "4b", 0.4227, 0.2969, 0.4048]], "relaxed_in": "r²SCAN+rVV10", "starting_structure": "a calculated one from the Alexandria database"}, "values": {"r²SCAN_gap_without_the_coupling_eV": 4.65, "r²SCAN_gap_with_the_coupling_eV": 4.64, "valence_top_at": "near k = (0.48, 0.49, −0.01)", "conduction_bottom_at": "near k = (0.56, 0, 0.17)", "valence_spin_splitting_meV": 1, "valence_spin_splitting_coefficient_α_eV_Å": "under 0.05", "conduction_spin_splitting_meV": 2}, "ground_state": {"method": "r²SCAN+rVV10", "program": "dft", "energy_above_hull_meV_per_atom": 91, "magnetic_order": "none"}, "notes_on_the_results": {"notes": ["Without the coupling, neither edge is a threefold level that lies clear of the other bands, so no split-off energy is given.", "Spins at the valence edge: the band's two branches lie within 1 meV of each other. Near the zone-boundary point k = (0.5, 0.5, 0) they have no splitting that is linear in k, or one with a coefficient under 0.05 eV Å. The fit gives about 0.022, which is too small to be resolved here.", "Spins at the conduction edge: the band's two branches lie 1.9 meV apart. The edge is a valley away from the k-points at which time reversal makes them meet, so it has no linear coefficient.", "The remaining notes are on the crystal's structure and ground state.", "The crystal's strongest bonds, judged by their lengths, formed layers before its relaxation, and now form a three-dimensional network."]}, "run_times": {"this_property": ["r²SCAN single point, 2 runs (8 atoms): 10 s (45 k-points) and 24 s (192 k-points) on 4 vCPUs (Intel Xeon).", "r²SCAN single point with band energies, 2 runs (8 atoms, 45 k-points): 14 s (bands at 32 k-points) and 15 s (bands at 79 k-points) on 4 vCPUs (Intel Xeon).", "r²SCAN+SOC single point with band energies (8 atoms, 45 k-points, with a search for the band edges over many further k-points): 20 s on 16 vCPUs (Intel Xeon).", "Together these used 9.5 vCPU-minutes."]}}